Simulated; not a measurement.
{"formula": "Sr11Ga4Sn3", "space_group": "Fm-3m", "property": "dilute substitutional solute", "of": {"solute": "Se"}, "method": {"name": "r²SCAN supercell, relaxed in a fixed cell and corrected for its strain", "program": "dft", "known_error": "In pure non-magnetic metals, plain r²SCAN missed 22 measured heats of solution by 0.13 eV on average and up to 0.5, 32 changes of volume by 0.6 Å³ and up to 3.8, with transition metals' the worst, and 18 bindings with a vacancy by 0.07 eV and up to 0.2, and all three heats at saturation were 0.3 to 0.7 eV too high; no compound was checked; no magnet was checked in this functional."}, "notes": ["One atom of Se took the place of one of Sr or Sn or Ga in an antiferromagnetic supercell of 72 atoms that repeats every 12.2 Å, and the atoms were relaxed in the fixed cell. Each of nine unlike sites was calculated.", "An element's sites are numbered in the order in which the structure lists them.", "The values leave out spin–orbit coupling."], "caution": "The crystal's structure or ground state is in some doubt; see the notes after the results.", "structure": {"cell": {"a": 17.218}, "sites": [["Sr", "4a", 0, 0, 0], ["Sr", "4b", 0.5, 0.5, 0.5], ["Sr", "32f", 0.3691, 0.3691, 0.3691], ["Sr", "48h", 0, 0.1668, 0.1668], ["Ga", "32f", 0.1944, 0.1944, 0.1944], ["Sn", "24e", 0.2836, 0, 0]], "relaxed_in": "r²SCAN", "starting_structure": "a calculated one from the Materials Project"}, "values": {"heat_of_solution_from_its_element_eV": null, "heat_of_solution_at_saturation_eV": null, "change_of_volume_Å3_per_solute_atom": null}, "ground_state": {"method": "r²SCAN", "program": "dft", "energy_above_hull_meV_per_atom": 16, "magnetic_order": "antiferromagnetic"}, "notes_on_the_results": {"notes": ["With the Se on Sr4, a check fails. Of the 55 atoms over 5.7 Å away, it moves 5 by more than the 0.5 Å that is allowed. The largest such move is Sr's 3.80 Å, so the supercell may be too small for it, or the crystal unstable. So the numbers below are only as calculated, and none counts as a value.", "Its heat of solution on Sr4 is −4.45 eV, counted from trigonal Se (space group P3_121), so dissolving it gives off heat. That is for the growth of the host that favours the solute most, with a chemical potential, counted from the element at 0 K, of 0.00 eV for Sr, in equilibrium with elemental Sr. The heat would be −4.44 eV on Sr1, −3.97 eV on Sn, −3.87 eV on Sr4, −2.44 eV on Ga, −2.34 eV on Ga, −1.66 eV on Sr2, −1.03 eV on Sr3 and −0.99 eV on Sr3, in the growth that favours each. At saturation the heat on Sr4 is 0.31 eV, with chemical potentials, counted from the elements at 0 K, of −4.75 eV for Se and 0.00 eV for Sr, in equilibrium with elemental Sr and solid SrSe from the Materials Project. The higher the heat at saturation, the less dissolves.", "With the Se on Sr4, relaxing moves the nearest atoms: 2 Ga by 0.03 Å inwards; 2 Sn by 0.03 Å inwards; 6 Sr by between 4.02 Å inwards and 4.07 Å outwards. The Se ends 5.00 Å off the site, and as nearest neighbours has 1 Sr at 3.13 Å. By the cell's stress and the host's bulk modulus, each atom of Se would shrink the crystal by 32.2 Å³, or 91% of a mean atom's volume. For the fixed cell's strain, 0.03 eV has been taken off its energy there. For a large misfit, larger cells changed the heats by up to 0.2 eV in our three tests, and may change them by more. The Se itself has next to no moment. The cell has a net moment of 0.46 μB.", "On Sr1 the Se would change the volume by −33.6 Å³, ends 0.95 Å off the site, and has 6 Sr at 3.16 to 3.51 Å. On Sn it would change the volume by −8.7 Å³, and has 9 Sr at 3.37 to 3.73 Å. On Ga it would change the volume by +15.7 Å³, ends 0.99 Å off the site, and has 6 Sr at 2.97 to 3.41 Å.", "With the Se on Sr3, a check fails. It changes the moments of atoms over 5.8 Å away by up to 0.3 μB, so the supercell has left the crystal's magnetic state. That bears only on a much dearer site's figure.", "No site between the atoms was calculated. Each cell was relaxed again after the Se had been pushed 0.3 Å off its place, so that no symmetry could hold it. That lowered the cell's energy by 0.38 eV for the lone Se on Sr1, 0.03 eV for the lone Se on Sr2 and 1.71 eV for the lone Se on Sr3, and the results above are for those forms. A lower form may still have been missed. Zero-point motion and the entropy of vibrations are left out.", "The remaining notes are on the crystal's structure and ground state.", "DFT often gives a metal weak moments that the real one lacks, so this one's may not be real."]}, "run_times": {"this_property": ["Choice of a supercell: 2 s on 16 vCPUs (AMD EPYC).", "r²SCAN single point, 19 runs (72 atoms, 64 k-points, spin-polarised): 53 s to 35 min each on 16 vCPUs, summing to 3.8 h.", "r²SCAN single point, 7 runs (72 atoms, 64 k-points, spin-polarised): 15 to 34 min each on 32 vCPUs (Intel Xeon), summing to 2.8 h.", "r²SCAN relaxation in a fixed cell, 35 runs (72 atoms, 16 k-points, spin-polarised): from 96 s (4 steps) to 63 min (39 steps) on 16 vCPUs, summing to 9.9 h.", "Together these used 310 vCPU-hours.", "Its runs, timed or not, include those on the perfect crystal, but not any shared ones behind its elements' energies and its competing phases."]}}